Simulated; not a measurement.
{"material": "amorphous SiO₂/largely crystalline HfO₂ with an oxide layer of 50% Ce and 50% Li", "family": "dipole layers between amorphous silica and largely crystalline hafnia", "design": {"dopant": "Li", "codopant": "Ce", "share": 50}, "added_cations_1e14_per_cm2": {"Ce": 3.63, "Li": 3.63}, "method": "Learned potentials made this structure. NEP89 quenched the two films, and PET-MAD relaxed them, and then, with every mass set to 25 u, melted the middle of the stack at 5000 K, held it at 3200 K for 4.5 ps, cooled it to 1400 K in 9 ps and then to 100 K, and relaxed it. r²SCAN at 500 eV (PAW, Γ point, dipole correction) then relaxed it for up to 12 steps, towards 0.12 eV/Å. Atoms tagged 0 stayed where the potentials put them, and those tagged 2 moved as one body. The undoped stacks' and crystalline oxides' values were calculated beforehand in the DFT code, with the same PAW files. A threshold shift is the vacuum step of a blank, which is the same stack with a layer of HfO₂, less this stack's.", "check_against_measurements": "This method missed its check: for six elements, differences between mean shifts were 0.32 V off, where 0.25 was allowed and predicting no change gives 0.44. That supports a large change's direction, and not its size. The other quantities are unchecked. No measured shift was compared for Ce. No measured shift was compared for Li.", "limits": "There is no silicon channel, gate metal or fixed charge, and the layer was put at the interface by hand. The potentials have no explicit long-range electrostatics. PET-MAD's energies favour large dipoles more than r²SCAN's do, so it probably exaggerates differences between layers. The slab's free faces can set its gap. The melt's height is fixed by an assumed volume for each oxide, which the added thickness mostly repeats.", "note": "This is one small glass. Its step scatters from glass to glass by 0.6 to 1.2 V, depending on the layer, so only the mean of many is a prediction. A state's shares are as the DFT code divides it among the atoms, and another division would give other shares.", "zero_of_the_shifts": "The blank only adds HfO₂ to HfO₂, which should shift nothing, yet its vacuum step lies 0.26 ± 0.05 V from that of the stack with no layer, for an unknown cause. So the zero of these shifts is unsure by about that much, and those from the blank were mostly more negative than the measured ones.", "threshold_shift_of_all_cells_V": {"mean": -0.729, "standard_error": 0.064, "cells": 121, "mean_from_the_stack_with_no_layer": -0.467}, "r2SCAN": {"vacuum_step_hafnia_less_silica_eV": -0.548, "slab_gap_eV": 1.68, "highest_filled_state_shares": {"O": 0.95, "Si": 0.0, "Hf": 0.04, "Ce": 0.0, "Li": 0.0}, "lowest_empty_state_shares": {"O": 0.05, "Si": 0.0, "Hf": 0.01, "Ce": 0.94, "Li": 0.0}, "threshold_shift_V": -1.147, "largest_force_left_eV_per_angstrom": 0.859, "dopants": {"Ce": {"effective_coordination_number": 5.54, "oxygen_bond_angstrom": 2.237, "share_of_its_oxygens_on_Si": 0.23, "share_of_its_oxygens_on_Hf": 0.73}, "Li": {"effective_coordination_number": 3.1, "oxygen_bond_angstrom": 1.96, "share_of_its_oxygens_on_Si": 0.08, "share_of_its_oxygens_on_Hf": 0.75}}, "Si_O_Si_bridges": 44, "oxygens_on_one_Si": 8, "O_O_bonds": 0}, "structure_from_the_learned_potentials": {"cell_angstrom": [10.5, 10.5, 29.0], "elements": "O O O O O Si Si O O O O O O O Si O O Si O O O Si Si Si Si O O Si O O O Si O Si O O O O O O O Si O O O Si O Si O O Si Si O O Si O Si O O Si Si O O O Si O Si O O Si O Si O O O O Hf Hf O Hf Hf O O O O O O O O Hf O O Hf Hf O Hf O Hf Hf O O O Hf O Hf Hf O Hf O Hf O O O O Hf O Hf Hf O Hf O Hf O Hf O O O O O O O O O O O O O O O Hf Hf Hf O O Ce O Ce O O Li O Ce O Li Ce O O Li O O O Li", "tags": "000100001100000111100001011101001111100100100110101111101101001110011110211212212211111222212122211111211222112122121222111211122212112221212112111111111111111111", "positions_angstrom": [[8.595, 2.858, 5.46], [7.49, 2.323, 7.771], [4.572, 2.184, 8.055], [1.658, 5.903, 12.731], [8.938, 7.068, 8.712], [7.246, 3.088, 6.362], [4.482, 1.883, 6.466], [7.182, 4.684, 6.644], [5.875, 1.823, 10.557], [5.788, 10.07, 12.042], [0.291, 10.341, 8.125], [3.583, 8.041, 6.008], [9.866, 8.601, 6.419], [5.073, 6.066, 6.573], [10.054, 2.414, 6.063], [7.909, 3.349, 11.924], [10.084, 4.562, 12.006], [4.569, 1.648, 9.577], [3.353, 2.533, 10.174], [5.875, 2.416, 5.782], [7.478, 7.368, 6.61], [3.532, 6.531, 6.612], [8.811, 2.454, 8.693], [3.911, 7.0, 10.875], [6.568, 6.095, 7.147], [8.915, 3.772, 9.603], [2.741, 8.25, 10.763], [2.898, 2.196, 11.684], [2.935, 6.519, 8.133], [3.492, 5.536, 10.26], [10.207, 0.818, 5.725], [3.209, 9.513, 6.596], [1.915, 3.413, 12.065], [9.818, 9.168, 12.026], [0.208, 10.292, 12.825], [2.599, 9.38, 13.738], [8.979, 1.145, 9.614], [2.65, 5.409, 5.799], [6.499, 6.269, 8.768], [4.238, 0.095, 9.908], [4.184, 0.282, 6.221], [2.167, 3.931, 6.34], [1.08, 5.198, 10.074], [8.343, 9.506, 8.237], [10.048, 2.59, 7.673], [7.664, 6.875, 9.764], [4.238, 1.882, 12.565], [9.527, 10.202, 9.135], [8.011, 5.803, 10.923], [0.786, 3.398, 5.636], [1.171, 4.815, 11.674], [1.775, 0.126, 13.183], [10.04, 9.358, 10.405], [4.84, 7.921, 9.852], [8.759, 4.391, 11.07], [2.064, 4.099, 7.974], [3.7, 9.095, 9.683], [2.04, 6.292, 15.69], [1.741, 9.798, 6.001], [7.092, 3.272, 13.312], [8.673, 8.107, 7.443], [3.147, 9.31, 8.198], [10.086, 7.765, 12.645], [4.422, 6.795, 12.4], [7.008, 8.972, 12.04], [3.262, 2.797, 5.935], [2.335, 5.307, 9.045], [7.274, 8.2, 10.609], [8.343, 9.845, 12.292], [5.643, 1.188, 12.081], [6.818, 7.912, 13.224], [0.245, 10.005, 6.535], [3.858, 2.814, 23.473], [4.924, 2.834, 19.876], [7.638, 6.304, 19.274], [1.416, 2.813, 23.534], [6.191, 9.859, 18.273], [2.566, 4.563, 23.108], [9.066, 8.062, 21.519], [8.762, 1.071, 19.481], [10.477, 6.312, 22.009], [9.107, 9.818, 23.469], [4.895, 6.317, 19.743], [2.07, 1.057, 17.832], [7.514, 4.229, 17.607], [2.42, 9.842, 19.739], [10.194, 9.774, 19.909], [9.106, 2.817, 23.472], [6.665, 2.815, 23.526], [2.565, 1.062, 23.107], [6.346, 1.065, 21.708], [9.127, 0.32, 15.171], [7.812, 4.564, 23.1], [3.495, 4.568, 19.328], [1.416, 9.811, 23.532], [10.479, 2.814, 22.003], [9.068, 1.071, 21.516], [8.888, 4.529, 16.095], [3.484, 1.096, 19.399], [8.17, 3.413, 14.515], [2.387, 2.828, 19.606], [4.886, 8.269, 17.83], [2.565, 8.061, 23.109], [10.079, 8.295, 17.765], [0.971, 9.859, 18.31], [5.227, 6.315, 21.999], [6.342, 4.565, 21.709], [7.812, 8.064, 23.101], [1.548, 1.323, 14.245], [8.772, 4.615, 19.457], [3.818, 1.065, 21.522], [10.098, 6.361, 19.844], [6.666, 6.315, 23.525], [3.859, 9.817, 23.479], [8.813, 8.046, 19.348], [3.817, 8.069, 21.522], [3.542, 8.05, 19.357], [7.815, 1.065, 23.099], [1.094, 1.064, 21.718], [10.481, 9.812, 22.002], [7.393, 1.097, 17.824], [0.873, 2.766, 18.055], [10.091, 0.961, 17.991], [5.228, 2.814, 22.0], [4.921, 1.08, 17.929], [10.036, 4.576, 17.9], [10.19, 2.819, 19.8], [1.092, 4.565, 21.722], [1.418, 6.312, 23.54], [3.861, 6.315, 23.476], [7.447, 8.294, 17.612], [6.666, 9.815, 23.527], [9.874, 6.155, 15.704], [4.96, 9.821, 19.878], [9.063, 4.571, 21.517], [3.814, 4.569, 21.519], [9.107, 6.314, 23.48], [7.658, 9.805, 19.677], [1.094, 8.059, 21.72], [6.155, 2.757, 18.292], [5.227, 9.816, 22.003], [6.009, 6.287, 13.98], [7.228, 5.988, 15.588], [6.343, 8.066, 21.71], [2.729, 7.272, 14.036], [2.165, 4.346, 17.624], [6.115, 6.397, 17.598], [2.418, 6.305, 19.36], [4.851, 4.388, 17.744], [8.836, 7.822, 16.136], [2.182, 8.314, 17.753], [0.972, 6.406, 17.566], [5.971, 4.394, 13.392], [3.399, 4.963, 16.22], [9.909, 1.675, 14.152], [4.565, 6.514, 15.244], [2.187, 0.75, 11.732], [8.853, 1.174, 16.696], [7.62, 2.829, 19.718], [6.638, 1.717, 13.251], [10.202, 2.872, 16.097], [10.233, 6.307, 13.612]]}, "structure_after_r2SCAN": {"cell_angstrom": [10.5, 10.5, 29.0], "elements": "O O O O O Si Si O O O O O O O Si O O Si O O O Si Si Si Si O O Si O O O Si O Si O O O O O O O Si O O O Si O Si O O Si Si O O Si O Si O O Si Si O O O Si O Si O O Si O Si O O O O Hf Hf O Hf Hf O O O O O O O O Hf O O Hf Hf O Hf O Hf Hf O O O Hf O Hf Hf O Hf O Hf O O O O Hf O Hf Hf O Hf O Hf O Hf O O O O O O O O O O O O O O O Hf Hf Hf O O Ce O Ce O O Li O Ce O Li Ce O O Li O O O Li", "tags": "000100001100000111100001011101001111100100100110101111101101001110011110211212212211111222212122211111211222112122121222111211122212112221212112111111111111111111", "positions_angstrom": [[8.595, 2.858, 5.46], [7.49, 2.323, 7.771], [4.572, 2.184, 8.055], [1.18, 6.145, 12.609], [8.938, 7.068, 8.712], [7.246, 3.088, 6.362], [4.482, 1.883, 6.466], [7.182, 4.684, 6.644], [5.775, 1.753, 10.52], [5.603, 10.054, 12.016], [0.291, 10.341, 8.125], [3.583, 8.041, 6.008], [9.866, 8.601, 6.419], [5.073, 6.066, 6.573], [10.054, 2.414, 6.063], [7.57, 3.648, 11.974], [10.021, 4.276, 11.892], [4.428, 1.743, 9.587], [3.376, 2.84, 10.166], [5.875, 2.416, 5.782], [7.478, 7.368, 6.61], [3.532, 6.531, 6.612], [8.811, 2.454, 8.693], [3.571, 7.16, 10.872], [6.568, 6.095, 7.147], [8.72, 3.764, 9.609], [2.382, 8.34, 10.61], [2.802, 2.494, 11.642], [2.935, 6.519, 8.133], [3.423, 5.652, 10.28], [10.207, 0.818, 5.725], [3.209, 9.513, 6.596], [2.096, 3.825, 12.129], [9.651, 9.497, 12.15], [-0.276, 10.876, 12.771], [2.139, 9.96, 13.573], [8.994, 1.152, 9.607], [2.65, 5.409, 5.799], [6.499, 6.269, 8.768], [3.793, 0.287, 10.023], [4.184, 0.282, 6.221], [2.167, 3.931, 6.34], [1.023, 5.218, 10.016], [8.343, 9.506, 8.237], [10.048, 2.59, 7.673], [7.665, 6.896, 9.751], [4.022, 1.789, 12.485], [9.527, 10.202, 9.135], [8.153, 5.92, 10.933], [0.786, 3.398, 5.636], [1.014, 4.916, 11.649], [1.304, 0.728, 13.086], [9.905, 9.441, 10.519], [4.652, 8.126, 10.07], [8.632, 4.4, 11.074], [2.064, 4.099, 7.974], [3.477, 9.234, 9.741], [0.936, 6.891, 15.405], [1.741, 9.798, 6.001], [6.567, 3.487, 13.233], [8.673, 8.107, 7.443], [3.147, 9.31, 8.198], [10.286, 8.316, 12.998], [3.801, 7.072, 12.446], [6.748, 8.866, 11.968], [3.262, 2.797, 5.935], [2.335, 5.307, 9.045], [7.17, 8.228, 10.513], [8.063, 9.669, 12.435], [5.463, 1.165, 12.04], [6.375, 7.72, 13.021], [0.245, 10.005, 6.535], [2.477, 3.456, 23.35], [3.61, 3.475, 19.737], [6.333, 6.905, 19.053], [0.036, 3.456, 23.411], [4.88, 10.468, 18.143], [1.185, 5.205, 22.985], [7.685, 8.705, 21.396], [7.448, 1.699, 19.344], [9.097, 6.954, 21.886], [7.726, 10.46, 23.347], [3.58, 6.947, 19.633], [0.799, 1.696, 17.719], [6.37, 4.7, 17.468], [1.076, 10.478, 19.607], [8.851, 10.429, 19.756], [7.725, 3.459, 23.349], [5.284, 3.457, 23.404], [1.184, 1.705, 22.984], [4.965, 1.708, 21.586], [8.722, 0.778, 15.239], [6.431, 5.207, 22.978], [2.262, 5.229, 19.22], [0.036, 10.453, 23.409], [9.098, 3.457, 21.88], [7.688, 1.713, 21.393], [7.845, 5.062, 16.064], [2.188, 1.722, 19.277], [7.438, 3.74, 14.564], [1.104, 3.478, 19.524], [3.611, 8.858, 17.7], [1.184, 8.704, 22.986], [8.807, 8.895, 17.656], [-0.344, 10.509, 18.164], [3.846, 6.957, 21.876], [4.961, 5.208, 21.587], [6.432, 8.706, 22.978], [1.128, 1.916, 14.161], [7.479, 5.214, 19.337], [2.437, 1.708, 21.399], [8.744, 6.997, 19.742], [5.285, 6.958, 23.402], [2.478, 10.46, 23.356], [7.508, 8.656, 19.214], [2.436, 8.711, 21.4], [2.244, 8.706, 19.236], [6.434, 1.708, 22.976], [-0.287, 1.706, 21.595], [9.1, 10.455, 21.88], [6.115, 1.674, 17.647], [-0.337, 3.422, 18.031], [8.796, 1.678, 17.864], [3.847, 3.457, 21.878], [3.64, 1.698, 17.824], [8.853, 5.203, 17.855], [8.847, 3.458, 19.713], [-0.289, 5.208, 21.599], [0.038, 6.954, 23.417], [2.48, 6.957, 23.353], [6.172, 8.932, 17.41], [5.285, 10.458, 23.404], [8.797, 6.738, 15.674], [3.613, 10.451, 19.74], [7.682, 5.213, 21.394], [2.434, 5.211, 21.396], [7.726, 6.956, 23.358], [6.321, 10.413, 19.54], [-0.287, 8.701, 21.598], [4.889, 3.361, 18.162], [3.846, 10.458, 21.881], [5.18, 6.41, 13.891], [6.262, 6.426, 15.572], [4.962, 8.708, 21.588], [1.93, 7.82, 13.827], [0.989, 5.03, 17.549], [4.859, 7.008, 17.384], [1.12, 6.973, 19.248], [3.662, 5.029, 17.626], [7.658, 8.363, 16.102], [0.916, 8.98, 17.601], [-0.19, 7.055, 17.412], [5.333, 4.508, 13.248], [2.153, 5.435, 16.081], [9.48, 2.242, 14.31], [3.703, 6.885, 15.142], [1.671, 1.33, 11.607], [7.55, 1.374, 16.481], [6.278, 3.423, 19.628], [6.39, 1.854, 13.181], [9.524, 3.658, 15.991], [9.843, 6.897, 14.156]]}, "run_times": ["melt and quench of 2 cells with the learned potential PET-MAD, 64 runs (162 atoms): 2,129 to 5,358 s each on 4 vCPUs (AMD EPYC, Intel Xeon).", "r²SCAN relaxation, 128 runs (162 atoms): 332 to 5,263 s each on 16 vCPUs (AMD EPYC, Intel Xeon).", "HSE06 single point, 4 runs (162 atoms): 456 to 1,578 s each on 16 vCPUs (AMD EPYC, Intel Xeon)."]}